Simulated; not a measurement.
{"molecule": "Ga(SH)", "what": "The cross section and rate for the ionisation of (sulfanyl)gallium by electrons, with its polarisability, in the gas", "formula": "HGaS", "ligands": {"SH": "sulfanyl"}, "about": "Each species is calculated as one molecule in vacuum, in its lowest form found. Molecules are chosen to fill series, and some have never been made.", "series": ["The ions of M(SH), in the gas", "The ions of GaX, in the gas", "The ions of GaMeₙ(SH), in the gas", "The ions of Ga(SH)ₙ, in the gas"], "method": {"structure": "The lowest form found of the neutral, a singlet, from starts that the learned potential OrbMol-v2 proposed. It was relaxed in ωB97X-D3(BJ), in PySCF.", "cross_section": "The binary-encounter-Bethe (BEB) model of Kim and Rudd (Phys. Rev. A 50, 3954), a formula with no fitted constant, on the binding and kinetic energies of Hartree–Fock orbitals from PySCF 2.15.1. Those are in def2-TZVP. The level with the largest share (97%) of the orbital that ωB97X-D3(BJ)'s ion lacks is moved to ωB97M-V's vertical ionisation energy, as is any that lies above that, and the others keep Hartree–Fock's energies, which are often too deep. The rates depend strongly on those levels, so they're rougher than the peak. It's the total over all the ions that a collision gives, but leaves out excitation followed by autoionisation. Orbitals of like energies are listed together. Atoms beyond Ne have that basis uncontracted, and SBKJC core potentials, after Huo and Kim (Chem. Phys. Lett. 319, 576). Ionisation from those cores is left out.", "on_G₀W₀'s_levels": "The same sum, on ωB97X-D3(BJ)'s orbitals in that basis, with their binding energies from PySCF's G₀W₀ (density-fitted, by analytic continuation), and with no level moved. Each estimates a band of the photoelectron spectrum, without spin–orbit coupling, though beyond about 20 eV a real band often breaks up into satellites. Levels that DFT puts deeper than 40 eV only keep DFT's energies, and are marked so. A level's make-up is Löwdin's, in the free atoms' orbitals.", "dipole_and_polarisability": "ωB97M-V without its VV10 term, in PySCF, with all electrons in x2c-TZVPPall and diffuse functions. The polarisability is the electronic part alone, from the dipole in small static fields."}, "checks_against_measurements": ["On 13 measured peak cross sections of main-group molecules (etchants, CO2 and halides of Si, Ga, Ge and Sn), BEB on Hartree–Fock's levels is off by a mean of 1.54 Å² (20.6%), and it misses the limits that were set beforehand (20% in values, 50% in their differences, and 85% of those with the right sign). Its mean signed error is -9.8%, and its largest is 3.71 Å². Its differences between related molecules are 38% off, and 10 of the 11 that are clearly not zero have the right sign. On those 13, BEB on G₀W₀'s levels is off by 22.7%, and misses the limits too. On 7 more (alcohols, oxides of nitrogen and C2H2), which are too few to judge, the two are off by 12.5% and 20.6%, or 16.1% and 19.5% with a rough value for SiMe4.", "The rates, and the cross sections away from the peak, aren't checked.", "On 240 measured photoelectron bands up to 20 eV, of 50 small closed-shell molecules with no metal (matched in order), G₀W₀ is off by a mean of 0.24 eV (1.6%) and at most 1.0 eV, which passes the limit of 3% that was set beforehand. On 58 measured first bands of closed shells, many with heavy atoms, G₀W₀ is off by a mean of 0.15 eV (1.3%) and at most 0.5 eV, which passes the limit of 3% that was set beforehand. Radicals' aren't checked.", "On 16 measured polarisabilities (of hydrides, halides, three metallocenes and OsO4), ωB97M-V is off by a mean of 0.31 Å³ (3.6%), which passes the limit of 6% that was set beforehand, as do its trends. It had no case like this one, so this counts as unchecked."], "vertical_ionisation_energy_eV": {"ωB97M-V": 8.88, "PBE0-D3(BJ)": 8.81, "r²SCAN-D4": 8.85, "B2GP-PLYP-D3(BJ)": 8.84, "CCSD(T)": 8.94}, "Hartree–Fock_orbitals_[binding_eV,kinetic_eV,electrons]": [[8.7, 19.9, 2, "moved to the ionisation energy"], [10.0, 17.6, 2], [13.2, 18.0, 2], [14.6, 19.3, 2], [25.4, 16.3, 2], [32.1, 352.0, 10], [123.3, 166.7, 6], [179.4, 88.7, 2]], "BEB_cross_section_Å²": {"10 eV": 0.268, "12 eV": 1.1, "15 eV": 2.36, "20 eV": 4.28, "30 eV": 6.34, "50 eV": 7.61, "70 eV": 7.62, "100 eV": 7.1, "200 eV": 5.42, "500 eV": 3.22, "1000 eV": 2.01}, "its_peak": {"eV": 59, "Å²": 7.69}, "BEB_rate_coefficient_for_Maxwellian_electrons_m³_per_s": {"kT = 2 eV": {"value": 5e-16, "with_the_methods'_highest_and_lowest_ionisation_energies": [4.8e-16, 5.1e-16]}, "kT = 3 eV": {"value": 3.2e-15, "with_the_methods'_highest_and_lowest_ionisation_energies": [3.2e-15, 3.3e-15]}, "kT = 5 eV": {"value": 1.7e-14, "with_the_methods'_highest_and_lowest_ionisation_energies": [1.6e-14, 1.7e-14]}, "kT = 10 eV": {"value": 6.9e-14, "with_the_methods'_highest_and_lowest_ionisation_energies": [6.9e-14, 7e-14]}}, "on_G₀W₀'s_levels": {"G₀W₀_levels_[binding_eV,kinetic_eV,electrons,make-up]": [[8.8, 22.2, 2, "45% S 3p, 32% Ga 4s"], [9.6, 18.2, 2, "91% S 3p"], [12.7, 18.7, 2, "50% S 3p, 26% Ga 4s"], [14.0, 20.3, 2, "45% S 3p, 31% Ga 4s"], [21.8, 29.1, 2, "65% S 3s"], [26.6, 351.4, 10, "99% Ga 3d"], [105.4, 165.6, 6, "100% Ga 3p", "DFT's"], [156.2, 88.0, 2, "100% Ga 3s", "DFT's"]], "BEB_cross_section_Å²": {"10 eV": 0.335, "12 eV": 1.18, "15 eV": 2.54, "20 eV": 4.51, "30 eV": 6.71, "50 eV": 8.07, "70 eV": 8.08, "100 eV": 7.56, "200 eV": 5.83, "500 eV": 3.5, "1000 eV": 2.19}, "its_peak": {"eV": 60, "Å²": 8.15}, "BEB_rate_coefficient_for_Maxwellian_electrons_m³_per_s": {"kT = 2 eV": 5.4e-16, "kT = 3 eV": 3.5e-15, "kT = 5 eV": 1.8e-14, "kT = 10 eV": 7.3e-14}, "agreement": "Its first level, at 8.84 eV, is within 1% of ωB97M-V's vertical ionisation energy. Its peak is 6% above that on Hartree–Fock's levels, and its rate at kT = 3 eV is 7% above theirs."}, "in_ωB97M-V": {"dipole_moment_D": 1.87, "mean_polarisability_Å³": 8.9}, "atoms_in_ωB97X-D3(BJ)_Å": "Ga 0.000 0.000 0.000; S -1.248 1.265 -1.433; H -0.124 1.818 -1.915", "run_times": ["ωB97X-D3(BJ) relaxations of a neutral species, with its vibrations, and its single points in four functionals and with spin–orbit coupling, and its ions at that structure, its Hartree–Fock orbitals and its dipole in small fields, in PySCF (3 atoms): 78 s on 4 vCPUs (Intel Xeon).", "ωB97X-D3(BJ) single points of a neutral and its cation, with the neutral's Hartree–Fock orbitals and G0W0 levels, in PySCF (3 atoms): 18 s on 4 vCPUs (AMD EPYC)."]}